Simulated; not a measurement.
{"formula": "NH4MnPO4·H2O", "space_group": "Pmn2_1", "property": "effective masses", "method": {"name": "r²SCAN+U+rVV10 without spin–orbit coupling or phonons, as the bare bands' conductivity masses, averaged over each edge's carriers at 300 K", "program": "The DFT code and BoltzTraP2 26.3.1"}, "notes": ["The layers lie in the ac plane.", "A carrier's mass is the harmonic mean over directions.", "The distance to the next band is the least at one k-point, among the states within 0.1 eV of the edge.", "The moments are held in their order, which a real crystal may have lost at 300 K. Another order, even of nearly the same energy, can halve or double a heavy mass.", "Values are capped at 50 mₑ. A heavier mass is only rough, and the interpolation's noise can make it far too light.", "These masses can depend strongly on the U, and with the same U two codes differed by a quarter in one of our tests. Real carriers in such a crystal may hop as small polarons, which are left out.", "Coordinates of k are in the reciprocal axes of the conventional cell.", "The remaining notes are on the crystal's structure and ground state.", "In our tests on oxides of divalent Mn or Ni, the gap in r²SCAN with a U was mostly too narrow, by up to 1.8 eV.", "r²SCAN+U+rVV10 can choose the wrong magnetic order, or give one to a crystal that really has none."], "caution": "Some of these results are doubtful; see the notes after them.", "values": {"electron_mass_mₑ": 0.48, "electron_masses_by_direction_mₑ": {"along a": 0.46, "along b": 0.48, "along c": 0.49}, "electron_mass_within_layers_mₑ": 0.48, "electron_density_of_states_mass_mₑ": 0.47, "effective_density_of_conduction_states_at_300_K_per_cm3": 8.2e+18, "conduction_bottom_at": "Γ", "distance_to_the_next_conduction_band_of_its_spin_eV": 1.27, "hole_mass_mₑ": 8.0, "hole_masses_by_direction_mₑ": {"along a": 2.9, "along c": 31, "along b": "over 50"}, "hole_mass_within_layers_mₑ": 5.4, "hole_density_of_states_mass_mₑ": 10, "effective_density_of_valence_states_at_300_K_per_cm3": 8.4e+20, "valence_top_at": "zone-boundary point k = (0, 0, 0.5)", "distance_to_the_next_valence_band_of_its_spin_eV": 0.15}, "structure": {"cell": {"a": 5.701, "b": 8.806, "c": 4.826}, "sites": [["N", "2a", 0, 0.0271, 0], ["H", "2a", 0, 0.9576, 0.1754], ["H", "2a", 0, 0.9623, 0.8184], ["H", "4b", 0.1358, 0.3013, 0.566], ["H", "4b", 0.1487, 0.0929, 1.004], ["Mn", "2a", 0, 0.4753, 0.1212], ["P", "2a", 0, 0.7005, 0.5533], ["O", "2a", 0, 0.2885, 0.4448], ["O", "2a", 0, 0.6689, 0.8628], ["O", "2a", 0, 0.8728, 0.501], ["O", "4b", 0.2164, 0.6263, 0.4087]], "relaxed_in": "r²SCAN+U+rVV10 (U = 1.7 eV on Mn)", "starting_structure": "a measured one, of the deuterated compound, from the Crystallography Open Database"}, "ground_state": {"method": "r²SCAN+U+rVV10", "program": "dft", "energy_above_hull_meV_per_atom": 0, "magnetic_order": "antiferromagnetic"}, "notes_on_the_results": {"notes": ["Holes, whose edge lies at the zone-boundary point k = (0, 0, 0.5): 2.93 mₑ along a, 30.9 along c and 310 along b, with a harmonic mean of 7.96. Within the layers the mass runs from 2.93 mₑ along a to 30.9 along c, with a harmonic mean of 5.36. Their density-of-states mass, with all bands and valleys, is 10.4 mₑ. At the edge's own wavevector, the next band of its spin lies 0.35 eV lower. Among the states within 0.1 eV of the edge, that vertical distance falls to about 0.15 eV."], "on_the_method": {"known_error": "We have no test on magnets or on bands as narrow as its holes', whose masses depend strongly on the functional and the U, and whose real carriers often hop as small polarons."}}, "run_times": {"this_property": ["r²SCAN+U+rVV10 single point with band energies, 5 runs (28 atoms, 180 k-points, spin-polarised): from 43 s (bands at 73 k-points) to 72 s (bands at 320 k-points) on 16 vCPUs (AMD EPYC), summing to 4.8 min.", "BoltzTraP2, band interpolation and Boltzmann transport (28 atoms, 6 bands, 475 irreducible k-points): 7 s on 4 vCPUs (AMD EPYC).", "Together these used 78 vCPU-minutes."]}}